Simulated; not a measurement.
{"title": "A matched pair for the selective deposition of Ru: Ru(acac)₂(CO)₂, with no inhibitor, on oxidised Ru and on SiO₂", "precursor": "Ru(acac)₂(CO)₂ [bis(acetylacetonato)dicarbonylruthenium]", "co-reactant": "H₂ [hydrogen]", "series": ["Selective deposition: Ru(acac)₂(CO)₂ [bis(acetylacetonato)dicarbonylruthenium], with no inhibitor, on two surfaces. The first is each member in turn, and the second is amorphous SiO₂ with 4.1 OH per nm²", "Selective deposition: each precursor, with no inhibitor, on two surfaces. The first is a disordered RuO₂ layer on Ru(0001), with 3.8 OH per nm² (a model of ruthenium's native oxide), and the second is amorphous SiO₂ with 4.1 OH per nm²"], "method": "Plane-wave PAW DFT, on periodic slabs. Learned potentials quenched any glass and proposed the poses and paths, and r²SCAN+rVV10 refined the lowest, so it gives the structures, bond lengths and charges. The other functionals' energies are single points on those structures, with hybrids only where the slab has a gap. A lower pose or path may exist, and only a few sorts of first reaction were searched.", "known_errors": "Such calculations failed our test of whether they predict a measured selectivity. A kinetic rule, which we fixed beforehand, turned their energies into a call of growth on one surface, on the other, or with no selectivity. It was right for 22 of 50 published cases (44%), where always saying “no selectivity” is right for 25. Of the 25 selective cases it got 6 and had 3 backwards, and it called 9 of the other 25 selective. Where all the functionals agreed it was right for 19 of 38. On 24 further cases it got 11, as does that same guess. This tests the slabs, the energies and that rule together, and says nothing of any one energy's accuracy. The simpler comparisons of rates that are given here weren't tested themselves, and neither they nor the methods' agreement should be read as a forecast of whether or where a film grows. Each surface is one small, ideal patch, which is taken to stay as it is. A rate is that of the most reactive site that was found, however scarce, so a face with few such sites can seem as reactive as one with many. Steps, grain boundaries, dirt, later reactions, the precursor's decomposition in the gas and the growth of nuclei are left out, so a ratio of first steps' rates isn't a film's selectivity. This method's transition states missed our check against measurements: r²SCAN+rVV10 put 18 of 19, mostly of small molecules on silicon and metals, lower against the gas than experiments do, and was off by 0.38 eV on average (76% of their mean size, or 3.7 decades in a rate at 250 °C), and rev-vdW-DF2 by 0.30 eV (59%). A second check judged r²SCAN+rVV10's mean errors by pass marks that we fixed beforehand. Its measurements are mostly of small molecules, and its desorptions mostly of weakly bound ones, near 200 K. The 55 free-energy barriers to desorption from metals were 22% off, mostly too high, which passes, but is no better than guessing one value for all (rev-vdW-DF2 was 30% off, mostly too low, and misses). Without Au and Ag r²SCAN+rVV10's error is 32%, which would miss. The 31 on bare oxides and graphite were 18% off, which passes (rev-vdW-DF2 was 29% off, and misses). The 20 prefactors of desorption were 1.5 decades off, mostly too high, which only just passes, but is no better than guessing one value for all. The 16 free-energy barriers to a first reaction on metals were 26% off, mostly too low, which misses (rev-vdW-DF2 was 26% off, mostly too low, and misses). The 14 free-energy barriers to a layer's decomposition on metals were 51% off, mostly too high, which misses, and is no better than guessing one value for all (rev-vdW-DF2 was 50% off, and misses). The worst was four times too high, in a perfect layer that left its fragments no free site, and 3 more layers gave no value. The 10 chances that a precursor reacts at a collision were 4.2 decades off, too high in 8, which misses, and is no better than guessing one value for all (rev-vdW-DF2 was 4.0 decades off, too high in 8, and misses). About half of those references are our estimates from the dose that saturates a face, whereas the calculation is for its best site. The 12 chances that H₂ or CH₄ reacts at a collision with a metal were 1.6 decades off, too high in 12, which passes (rev-vdW-DF2 was 1.0 decades off, too high in 10, and passes). The 43 full layers' densities were 27% off, which misses. On metals the outcome was right for 42 of 43 molecules that react on heating, and 18 of 27 that leave whole, which misses. Another 5 of its slowest cases hadn't ended. No rate was checked for a precursor of Mo, Ru or Hf, on a native oxide, or for any precursor on a layer. The SiO₂ slab isn't in its lowest form. The values here count from the slab as it was prepared, unless they say otherwise.", "definitions": "Energies are electronic ones, in eV, with no zero-point term. A binding energy, a top and a reaction energy count from the surface and the molecule apart, and are negative where they lie lower. A reaction's top is its highest saddle, or what stands in for one, and its products may lie higher still. Its barrier is that top above the whole molecule's bound state, as it's given. No barrier was searched between that state and the gas or a path's start, so the desorption barrier is taken as the binding's size. A reaction's values are those of the site where its path was followed, and its product may lie lower at another. A table of the fastest reaction's rates takes each method's own fastest at each temperature. A star marks what is bound to the surface, and ·H a molecule or ligand that has taken up a hydrogen.", "rates": {"about": "Rates are by transition-state theory, from each named method's energies on r²SCAN+rVV10's structures, with a value for each temperature. The spread is the range of the methods' logarithms. rev-vdW-DF2 and optB88-vdW are close kin, so their agreement shows little. Gases are ideal, with their translation, rigid rotation, symmetry number and spin. Calculated vibrations are r²SCAN+rVV10's harmonic ones, of the whole molecule and of the surface's light atoms that it engages. A small imaginary one counts as real, and any under 50 cm⁻¹ is raised to that. Estimated vibrations come from a rule of ours, which turns a gas's rigid motions into soft vibrations and is fitted to calculated ones, so their prefactors are only typical ones. On 919 calculated states, most of them outside that fit, it misses the free energy's thermal part by 12% on average (about 13-fold in a rate at 280 °C), and by far more with bulky ligands, so it's shifted to match a like calculated state where there is one. Every site is taken to cover 0.2 nm², to match the calculated one, to ignore its neighbours and to trap each molecule that strikes it while it's empty. Desorption follows from that by detailed balance. “At once” marks a constant over kT/h, about 10¹³ s⁻¹, where this theory fails and no spread is given. A reaction's rate is how fast an unreacted site is converted for good, if that were its only reaction. A product can fall back until its by-product leaves, or until a further step uses it up, which is assumed to take a second. Only the time that a site spends unreacted is counted, so a rate can exceed that step's. The rate includes the wait for a molecule, so it can't exceed the collisions, and methods that all reach that limit may still differ on the barrier. Tunnelling, other conformers and a weakly bound molecule's free gliding are left out, so the spread isn't the whole error. These are single steps on an ideal face, and not rates of growth.", "celsius": [150, 250, 350], "pressures_Pa": {"precursor": 10, "co-reactant": 100}}, "surfaces": {"oxidised Ru": {"is": "a disordered RuO₂ layer on Ru(0001), with 3.8 OH per nm² (a model of ruthenium's native oxide)", "note": "This is one patch of 1.6 nm², whose sites differ from each other and from other patches', and it has many forms of much the same energy. Its thickness and oxygen content were set, and not calculated. In r²SCAN+rVV10 some of its Ru have weak moments, which weren't checked against a measurement.", "work_function_eV": {"r²SCAN+rVV10": 5.54}}, "SiO₂": {"is": "amorphous SiO₂ with 4.1 OH per nm²", "note": "This is one patch of 1.5 nm² of one glass, whose sites differ from each other and from other patches'. It has strained small rings, and hollows about 5 Å deep.", "slab's_band_edges_from_the_vacuum_eV": {"r²SCAN+rVV10": {"highest_filled": -8.15, "lowest_empty": -1.93}, "HSE06-D3(BJ)": {"highest_filled": -9.09, "lowest_empty": -1.75}}}}, "precursor_on_the_clean_surfaces": {"oxidised Ru": {"cell": "1.57 nm², 132 atoms before the gas, 1×1 k-points and 540 eV", "doubts": ["Some of these results are doubtful; see the notes after them."], "whole_molecule": {"held_by": "1 hydrogen bond between its O and the face's H", "shortest_distances_Å": {"its O to the face's H": 1.73}, "bader_charge_of_the_bound_molecule_e": 0.09, "binding_energy_eV": {"r²SCAN+rVV10": -1.51, "rev-vdW-DF2": -1.16, "optB88-vdW": -1.54, "spread": "0.38 eV (25%)"}, "vibrations": "calculated", "desorption": {"log10_prefactor_per_second_at_250_C": 19.6, "log10_rate_constant_per_second": {"r²SCAN+rVV10": [2.6, 5.8, 8.0], "rev-vdW-DF2": [6.8, 9.3, 10.9], "optB88-vdW": [2.3, 5.6, 7.8], "spread": [4.5, 3.7, 3.1]}}}, "fastest_reaction_by_r²SCAN+rVV10_at_250_C": {"equation": "Ru(acac)₂(CO)₂ → Ru(acac)₂(CO)* + CO", "doubts": ["Some of these results are doubtful; see the notes after them."], "sort": "loss of its CO to the gas", "lengths_at_its_top_Å": {"Ru–C, parting": 2.76, "Ru–O, forming": 2.46}, "barrier_eV": {"r²SCAN+rVV10": 1.27, "rev-vdW-DF2": 1.42, "optB88-vdW": 1.45, "spread": "0.18 eV (14%)"}, "reaction_energy_with_the_by_product_in_the_gas_eV": {"r²SCAN+rVV10": -0.5, "rev-vdW-DF2": -0.04, "optB88-vdW": -0.43, "spread": "0.46 eV (92%)"}, "desorption_barrier_of_the_by_product_eV": {"r²SCAN+rVV10": 1.04, "rev-vdW-DF2": 0.91, "optB88-vdW": 0.92, "spread": "0.13 eV (12%)"}, "vibrations": "calculated", "log10_prefactor_per_second_at_250_C": 12.0, "notes_on_the_results": {"doubts": ["Another proposed path, which might be lower, came to nothing in DFT."]}}, "log10_rate_of_the_fastest_reaction_per_site_per_second": {"r²SCAN+rVV10": [-2.1, -2.3], "rev-vdW-DF2": [-7.0, -6.4], "optB88-vdW": [-3.6, -3.6]}, "other_reactions": [{"equation": "Ru(acac)₂(CO)₂ → RuC₁₂H₁₄O₆*, with new covalent bonds", "notes_on_the_results": {"doubts": ["At 250 °C its product mostly falls back."]}}, {"equation": "O–H* + Ru(acac)₂(CO)₂ → O–Ru(acac)(CO)₂* + Hacac", "r²SCAN+rVV10": {"reaction_energy_with_the_by_product_in_the_gas_eV": 0.06}}, {"equation": "Ru(acac)₂(CO)₂ → C₁₂H₁₃O₆Ru* + H*, by C–H scission", "doubts": ["Some of these results are doubtful; see the notes after them."], "notes_on_the_results": {"doubts": ["At 250 °C its product mostly falls back.", "Its product is a neutral RuC₁₂H₁₃O₆ with no bond to the face, which could desorb. That wasn't calculated, so its rate isn't that of anything's staying, and leaves out any escape before that product falls back."]}}, {"equation": "Ru(acac)₂(CO)₂ → Ru(acac)₂(CO)* + CO*", "doubts": ["Some of these results are doubtful; see the notes after them."], "notes_on_the_results": {"doubts": ["At 250 °C its product mostly falls back.", "Its reaction energy is that of a lower form of the product, to which no way was calculated."]}}], "notes_on_the_results": {"doubts": ["The lowest pose, at -1.78 eV in r²SCAN+rVV10, has one of the molecule's own bonds open. It isn't taken as the bound molecule, as a reaction's path opens such a bond on its way. That can be easy, and a molecule that settles in that pose is held more firmly, and may face higher barriers, than is given."]}}, "SiO₂": {"cell": "1.45 nm², 101 atoms before the gas, 1×1 k-points and 540 eV", "doubts": ["Some of these results are doubtful; see the notes after them."], "whole_molecule": {"held_by": "2 hydrogen bonds between its O and the face's H", "shortest_distances_Å": {"its O to the face's H": 1.76}, "bader_charge_of_the_bound_molecule_e": 0.08, "binding_energy_eV": {"r²SCAN+rVV10": -1.33, "rev-vdW-DF2": -1.21, "optB88-vdW": -1.55, "HSE06-D3(BJ)": -1.38, "ωB97M-V": -1.39, "spread": "0.34 eV (26%)"}, "vibrations": "calculated", "desorption": {"log10_prefactor_per_second_at_250_C": 20.5, "log10_rate_constant_per_second": {"r²SCAN+rVV10": [5.7, 8.6, 10.5], "rev-vdW-DF2": [7.1, 9.7, 11.4], "optB88-vdW": [3.1, 6.4, 8.7], "HSE06-D3(BJ)": [5.1, 8.1, 10.0], "ωB97M-V": [5.0, 8.0, 10.0], "spread": [4.0, 3.3, 2.7]}}}, "fastest_reaction_by_r²SCAN+rVV10_at_250_C": {"equation": "O–H* + Ru(acac)₂(CO)₂ → O–Ru(acac)(CO)₂* + Hacac", "doubts": ["Its top is the highest structure on the lowest way through all that DFT's search calculated, and may be no true saddle.", "Its rate, and any one energy for its whole equation, let the by-product leave as the product takes its settled form, which has more bonds to the face. No barrier to that was searched for, so the rate is an upper limit.", "Some of these results are doubtful; see the notes after them."], "sort": "exchange of its acac with the face's O–H", "lengths_at_its_top_Å": {"O–H, parting": 1.04, "H–O, forming": 1.41, "Ru–O, forming": 2.68}, "barrier_eV": {"r²SCAN+rVV10": 1.12, "rev-vdW-DF2": 1.08, "optB88-vdW": 1.03, "HSE06-D3(BJ)": 0.98, "ωB97M-V": 1.16, "spread": "0.18 eV (16%)"}, "reaction_energy_with_the_by_product_in_the_gas_eV": {"r²SCAN+rVV10": 0.19, "rev-vdW-DF2": 0.26, "optB88-vdW": 0.15, "HSE06-D3(BJ)": 0.15, "ωB97M-V": 0.14, "spread": "0.12 eV (63%)"}, "vibrations": "calculated", "log10_prefactor_per_second_at_250_C": 12.5, "notes_on_the_results": {"doubts": ["An approximate top stands in for its transition state, so its rate is rough.", "On its path the molecule comes near its periodic image, so the values include that contact."]}}, "log10_rate_of_the_fastest_reaction_per_site_per_second": {"r²SCAN+rVV10": [-1.8, -2.2, -2.5], "rev-vdW-DF2": [-2.7, -3.0, -3.1], "optB88-vdW": [0.0, 0.7, 0.0], "HSE06-D3(BJ)": [0.3, -0.4, -1.0], "ωB97M-V": [-1.6, -2.0, -2.4], "spread": [3.0, 3.7, 3.1]}, "other_reactions": [{"equation": "Ru(acac)₂(CO)₂ → Ru(acac)₂(CO)* + CO", "r²SCAN+rVV10": {"reaction_energy_with_the_by_product_in_the_gas_eV": 0.46}}], "notes_on_the_results": {"doubts": ["D3's coefficients for Ru switch near these structures, by a step of about 0.09 eV for each such atom, so HSE06-D3(BJ)'s values are less sure."]}}}, "co_reactant_on_the_clean_surface": {"oxidised Ru": {"cell": "1.57 nm², 132 atoms before the gas, 1×1 k-points and 540 eV", "whole_molecule": {"held_by": "no bond or hydrogen bond, going by distances", "shortest_distances_Å": {"its H to the face's Ru": 1.98}, "its_most_stretched_bond": "H–H, by 6%", "bader_charge_of_the_bound_molecule_e": 0.08, "binding_energy_eV": {"r²SCAN+rVV10": -0.27, "rev-vdW-DF2": -0.15, "optB88-vdW": -0.15, "spread": "0.12 eV (44%)"}, "vibrations": "calculated", "desorption": {"log10_rate_constant_per_second": {"r²SCAN+rVV10": ["at once", "at once", "at once"], "rev-vdW-DF2": ["at once", "at once", "at once"], "optB88-vdW": ["at once", "at once", "at once"]}}}, "fastest_reaction_by_r²SCAN+rVV10_at_250_C": {"equation": "OH* + H₂ → H* + H₂O", "sort": "condensation of its H–H with the face's O–H group", "lengths_at_its_top_Å": {"H–H, parting": 0.86, "H–O, forming": 1.56, "Ru–H, forming": 1.87}, "barrier_eV": {"r²SCAN+rVV10": 0.54, "rev-vdW-DF2": 0.55, "optB88-vdW": 0.61, "spread": "0.07 eV (13%)"}, "top_eV": {"r²SCAN+rVV10": 0.27, "rev-vdW-DF2": 0.4, "optB88-vdW": 0.46, "spread": "0.19 eV (70%)"}, "reaction_energy_with_the_by_product_in_the_gas_eV": {"r²SCAN+rVV10": 0.39, "rev-vdW-DF2": 0.43, "optB88-vdW": 0.5, "spread": "0.11 eV (28%)"}, "desorption_barrier_of_the_by_product_eV": {"r²SCAN+rVV10": 1.27, "rev-vdW-DF2": 1.13, "optB88-vdW": 1.16, "spread": "0.14 eV (11%)"}, "vibrations": "calculated", "log10_prefactor_per_second_at_250_C": 12.2}, "log10_rate_of_the_fastest_reaction_per_site_per_second": {"r²SCAN+rVV10": [-0.8, 0.0, 0.5], "rev-vdW-DF2": [-2.4, -1.3, -0.6], "optB88-vdW": [-3.0, -1.8, -1.0], "spread": [2.2, 1.8, 1.5]}, "other_reactions": [{"equation": "H₂ → H* + H*", "r²SCAN+rVV10": {"top_eV": -0.2, "reaction_energy_eV": -0.72}, "notes_on_the_results": {"doubts": ["At 250 °C its product mostly falls back."]}}]}}, "co_reactant_on_what_the_precursor_leaves_at_250_C": {"oxidised Ru": {"the_fragment": "It's the product of Ru(acac)₂(CO)₂ → Ru(acac)₂(CO)* + CO. The fragment is taken as given. By r²SCAN+rVV10 at 250 °C and 10 Pa it forms at 10^-2.1 s⁻¹ for each site. That first reaction has doubts of its own. An atom that is called the face's may be the fragment's.", "cell": "1.57 nm², 163 atoms before the gas, 1×1 k-points and 540 eV", "whole_molecule": {"held_by": "no bond or hydrogen bond, going by distances", "shortest_distances_Å": {"its H to the face's Ru": 3.22}, "bader_charge_of_the_bound_molecule_e": 0.0, "binding_energy_eV": {"r²SCAN+rVV10": -0.14, "rev-vdW-DF2": -0.11, "optB88-vdW": -0.15, "spread": "0.04 eV (29%)"}, "vibrations": "calculated", "desorption": {"log10_prefactor_per_second_at_250_C": 13.3, "log10_rate_constant_per_second": {"r²SCAN+rVV10": [12.7, 12.8, 12.9], "rev-vdW-DF2": ["at once", "at once", "at once"], "optB88-vdW": [12.7, 12.8, 12.9]}}}, "fastest_reaction_by_r²SCAN+rVV10_at_250_C": {"equation": "Ru(acac)₂(CO)* + H₂ → RuH(acac)(CO)* + Hacac", "sort": "transfer of its hydrogen to the fragment's acac", "lengths_at_its_top_Å": {"H–H, parting": 1.11, "H–O, forming": 1.19, "Ru–H, forming": 1.76}, "barrier_eV": {"optB88-vdW": 1.75}, "top_eV": {"rev-vdW-DF2": 1.53, "optB88-vdW": 1.6}, "vibrations": "calculated", "log10_prefactor_per_second_at_250_C": 10.2}}, "SiO₂": {"the_fragment": "It's the product of O–H* + Ru(acac)₂(CO)₂ → O–Ru(acac)(CO)₂* + Hacac. The fragment is taken as given. By r²SCAN+rVV10 at 250 °C and 10 Pa it forms at 10^-2.2 s⁻¹ for each site. That first reaction has doubts of its own. An atom that is called the face's may be the fragment's.", "cell": "1.45 nm², 119 atoms before the gas, 1×1 k-points and 540 eV", "doubts": ["Some of these results are doubtful; see the notes after them."], "whole_molecule": {"held_by": "2 bonds between its H and the face's Ru", "shortest_distances_Å": {"its H to the face's Ru": 1.74}, "its_most_stretched_bond": "H–H, by 13%", "bader_charge_of_the_bound_molecule_e": 0.06, "binding_energy_eV": {"r²SCAN+rVV10": -0.4, "rev-vdW-DF2": -0.38, "optB88-vdW": -0.48, "HSE06-D3(BJ)": -0.61, "ωB97M-V": -0.5, "spread": "0.23 eV (58%)"}, "vibrations": "calculated"}, "fastest_reaction_by_r²SCAN+rVV10_at_250_C": {"equation": "Ru(acac)(CO)₂* + H₂ → RuH(CO)₂* + Hacac", "doubts": ["Its top is the highest structure on the lowest way through all that DFT's search calculated, and may be no true saddle.", "Some of these results are doubtful; see the notes after them."], "sort": "transfer of its hydrogen to the fragment's acac", "lengths_at_its_top_Å": {"H–H, parting": 1.12, "H–O, forming": 1.25, "Ru–H, forming": 1.67}, "barrier_eV": {"r²SCAN+rVV10": 0.87, "rev-vdW-DF2": 0.82, "optB88-vdW": 0.88, "HSE06-D3(BJ)": 0.85, "ωB97M-V": 0.98, "spread": "0.16 eV (18%)"}, "top_eV": {"r²SCAN+rVV10": 0.47, "rev-vdW-DF2": 0.44, "optB88-vdW": 0.4, "HSE06-D3(BJ)": 0.23, "ωB97M-V": 0.48, "spread": "0.25 eV (53%)"}, "vibrations": "calculated", "log10_prefactor_per_second_at_250_C": 12.9, "notes_on_the_results": {"doubts": ["An approximate top stands in for its transition state, so its rate is rough."]}}, "notes_on_the_results": {"doubts": ["The face has rearranged under the bound molecule, in that 1 of its Ru–O bonds parted. The binding includes that, and no barrier to it was searched for.", "D3's coefficients for Ru switch near these structures, by a step of about 0.09 eV for each such atom, so HSE06-D3(BJ)'s values are less sure."]}}}, "comparison": {"about": "These are calculated steps on ideal slabs, and no forecast of whether or where a film grows, even where the methods agree. A rule that we built on such steps called 22 of 50 published cases of selective deposition rightly (44%), where always saying “no selectivity” gets 25. What follows comes from the same states as the rates above. The precursor's uptake is how often an empty site gains it for at least a second. Where the bound molecule stays that long, every collision is assumed to count, less any that a calculated saddle before that state turns back. Otherwise it's the collisions times the chance of its likeliest reaction that leaves its central atom there. It has a range where a product can fall back or carry that atom off, or where the whole molecule, if it ignored its neighbours, would fill most sites but leaves within a second, as the further step that uses that state up takes a second or no time. Where r²SCAN+rVV10 has a by-product leave within that second, its calculated exit is the further step, and gives no range.", "log10_of_the_precursor's_uptake_on_oxidised Ru_over_that_on_SiO₂": {"r²SCAN+rVV10": ["0.4 to 5.9", "0.2 to 3.7", "0.2 to 3.2"], "rev-vdW-DF2": ["-3.8 to 2.3", "-4.0 to 2.0", "-3.3 to 1.8"], "optB88-vdW": ["-7.4 to 3.0", "-4.2 to 1.7", "-3.6 to 1.5"], "spread": [7.8, 4.4, 3.8]}, "at_250_C": "By r²SCAN+rVV10, on oxidised Ru the precursor is taken up by reacting (Ru(acac)₂(CO)₂ → Ru(acac)₂(CO)* + CO), at about 10^-2 s⁻¹, or at about 10^1 s⁻¹ if the product of another path (Ru(acac)₂(CO)₂ → RuC₁₂H₁₄O₆*, with new covalent bonds), which can fall back, is used up at once. On oxidised Ru that reaction may have an easier way than the one that is given, so the rate may be too low. On SiO₂ the precursor is taken up by reacting (O–H* + Ru(acac)₂(CO)₂ → O–Ru(acac)(CO)₂* + Hacac), at very roughly 10^-2 s⁻¹. On SiO₂ the top is approximate, so the rate is rough. On SiO₂ part of that reaction's way has no calculated top, so the rate may be too high. Its calculated uptake is left undecided between the two by all 3 methods."}, "run_times": {"about": "Measured hours of all the calculations that this pair draws on, most of which other records share. A card is a GPU.", "programs": ["dft", "dft", "PET-MAD-S 1.6.0", "PET-OMat-S 1.0.0", "dft-python", "simple-dftd3 1.7"], "r²SCAN+rVV10": {"core_hours": 7147.52, "card_hours": 1.05}, "rev-vdW-DF2": {"core_hours": 277.54}, "optB88-vdW": {"core_hours": 327.9}, "HSE06-D3(BJ)": {"core_hours": 41.48}, "ωB97M-V": {"core_hours": 306.6, "card_hours": 0.01}, "searches, and other runs": {"core_hours": 2577.82, "card_hours": 0.16}}}